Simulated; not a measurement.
{"formula": "NbS2", "space_group": "P6_3/mmc", "property": "barrier to an ion's migration", "of": {"ion": "S", "charge": -2, "mechanism": "vacancy", "path": "the easiest"}, "method": {"name": "HSE06 in a supercell, on paths from nudged elastic bands in the learned potential PET-OMat", "program": "The DFT code, with UPET 0.3.1 and ASE 3.30 for the paths", "known_error": "In our tests on 21 barriers of charged defects in insulators, nearly all of them vacancies, HSE06 missed the measured one by 0.16 eV on average and was too low in 17, where r²SCAN missed by 0.13 eV; none of those tests was on a magnet."}, "notes": ["The remaining notes are on the crystal's structure and ground state.", "r²SCAN+rVV10 can choose the wrong magnetic order, or give one to a crystal that really has none."], "caution": "Some of these results are doubtful; see the notes after them.", "values": {"barrier_eV": null}, "structure": {"cell": {"a": 3.34, "c": 12.14}, "sites": [["Nb", "2b", 0, 0, 0.25], ["S", "4f", "1/3", "2/3", 0.1216]], "relaxed_in": "r²SCAN+rVV10", "starting_structure": "a calculated one from the Materials Project"}, "ground_state": {"method": "r²SCAN+rVV10", "program": "dft", "energy_above_hull_meV_per_atom": 0, "magnetic_order": "antiferromagnetic"}, "notes_on_the_results": {"notes": ["No barrier is given, since with the charge of S as a simple ion, the vacancy's supercell has no gap left in HSE06, so either that isn't its charge, a level is partly filled, or the supercell is too small.", "The search ran in the learned potential PET-OMat, in a supercell of 96 atoms that repeats every 12.1 Å, with the crystal's lattice held. The vacancy is made by removing S²⁻, against a uniform background charge. The lattice is r²SCAN+rVV10's, and HSE06's own could give another barrier. Nothing is added to HSE06 for the dispersion forces that the ground state's method has.", "r²SCAN+rVV10 by the DFT code ran first, and put the saddle that seems to limit the path at 0.97 eV, with no correction for the cell's size. That isn't HSE06's value.", "Energies are counted from the vacancy's lowest form, and the potential's values, with the same correction for the cell's size, are in brackets. Those values and all of the potential's other figures below come from structures that the potential relaxed and DFT didn't. The hop calculated in HSE06 is one of 3.34 Å along a, with its saddle at 0.94 eV (0.97).", "The potential's own energies, on structures that it relaxed and DFT didn't, give 0.97 eV. Taken as they stand, DFT's give a path in the ab plane at 0.94 eV, which includes −0.03 eV for the cell's size, from structures that the potential relaxed and DFT didn't. That figure fails a check, so it may be far off, and doesn't count as a value.", "In the supercell the potential has 1.00 eV for the saddle that limits its own easiest path, and on the same structures, with no atom moved, a second potential, MACE-MPA-0, has 0.95 eV.", "The remaining notes are on the crystal's structure and ground state.", "In its magnetic order, a distortion shifts atoms by up to 0.02 Å, which is averaged out in the structure that is given.", "Calculated moments can open a gap as narrow as this crystal's in one that is really a metal, as r²SCAN's do in TaSe₂, though a real gap may also be wider."]}, "run_times": {"this_property": ["PBEsol+U single point (24 atoms, 6 k-points, spin-polarised): 7 s on 4 vCPUs (AMD EPYC).", "HSE06 single point, 2 runs (24 atoms, 6 k-points, spin-polarised): 17 to 18 s each on 16 vCPUs (AMD EPYC).", "HSE06 single point, 8 runs (95 atoms, 2×2×2 k-mesh, spin-polarised, charged cell): 5.6 to 11 min each on 32 vCPUs, summing to 63 min.", "r²SCAN+rVV10 single point (24 atoms, 6 k-points, spin-polarised): 11 s on 4 vCPUs (AMD EPYC).", "r²SCAN+rVV10 single point, 14 runs (95 atoms, 2×2×2 k-mesh, spin-polarised, charged cell): 59 s to 2.0 min each on 16 vCPUs (AMD EPYC), summing to 22 min.", "The learned potential PET-OMat, relaxations and nudged elastic bands for a vacancy's hops, then single points of the smaller cell in MACE-MPA-0 (95 atoms, at least 5 paths, minima and saddles relaxed again with 287 atoms): 4.6 min on 16 vCPUs (AMD EPYC).", "The learned potential PET-OMat, finite-difference Hessian to precondition DFT's steps, 2 runs (95 atoms): 67 to 73 s each on 4 vCPUs (AMD EPYC).", "Together these used 41 vCPU-hours."]}}